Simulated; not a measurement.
{"formula": "Mn15O20Br6", "space_group": "Fm-3m", "property": "magnetic ground state among collinear orders", "method": {"name": "r²SCAN+U (U = 1.7 eV on Mn)", "program": "dft", "known_error": "On oxides and halides with a U in our tests, it told rightly whether a magnet has a net moment or is an antiferromagnet in 158 of 184, missed measured ordered moments by 0.3 μB on average, and gave an order to 10 of 11 that really have none. Its competing phases and elements may have used any of our builds. Put on one zero, their energies agreed within 0.13 meV per atom in nine of ten, but about one magnetic run in fifty ended in another state."}, "notes": ["The moments are spins alone, and a site's is that within a sphere whose radius is about 0.4 of its atom's shortest bond.", "A label such as Mn1 counts that element's sites, in the structure's order.", "In our tests on oxides of divalent Mn or Ni, the gap in r²SCAN with a U was mostly too narrow, by up to 1.8 eV."], "caution": "Some of these results are doubtful; see the notes after them.", "values": {"magnetic_order": "antiferromagnetic", "kind_of_order_is_decided_in_this_method": true, "net_moment_μB_per_formula_unit": 0.0, "site_moments_μB": {"Mn1": [4.34, -4.34], "Mn2": [2.76, -2.76], "Mn3": [3.28, -3.28], "O1": [0.04, -0.04], "Br": [0.16, -0.16]}, "list_of_orders": [{"order": "spins opposed in half of the Mn3–Mn3 pairs at 2.78 Å, none of the Mn1–Mn3 pairs at 3.25 Å and 1/4 of the Mn2–Mn3 pairs at 3.56 Å", "energy_meV_per_magnetic_atom": -6.0}, {"order": "the ground state's order (spins opposed in 2/3 of the Mn3–Mn3 pairs at 2.78 Å, none of the Mn1–Mn3 pairs at 3.25 Å and half of the Mn2–Mn3 pairs at 3.56 Å)", "energy_meV_per_magnetic_atom": -4.9}, {"order": "parallel spins", "energy_meV_per_magnetic_atom": 0}, {"order": "spins opposed in all of the Mn3–Mn3 pairs at 2.78 Å, half of the Mn1–Mn3 pairs at 3.25 Å and half of the Mn2–Mn3 pairs at 3.56 Å", "energy_meV_per_magnetic_atom": 4.4}]}, "structure": {"cell": {"a": 13.07}, "sites": [["Mn", "4a", 0, 0, 0], ["Mn", "8c", 0.25, 0.25, 0.25], ["Mn", "48h", 0, 0.1756, 0.1756], ["O", "32f", 0.1002, 0.1002, 0.1002], ["O", "48g", 0.1003, 0.25, 0.25], ["Br", "24e", 0.3019, 0, 0]], "relaxed_in": "r²SCAN+U (U = 1.7 eV on Mn)", "starting_structure": "a calculated one from the Materials Project"}, "ground_state": {"method": "r²SCAN+U", "program": "dft", "energy_above_hull_meV_per_atom": 0}, "notes_on_the_results": {"notes": ["By their coarse meshes of k-points, the list's energies can be several meV off.", "Spins are opposed in 2/3 of the Mn3–Mn3 pairs at 2.75 Å and in none of the Mn1–Mn3 pairs at 3.25 Å.", "This is the lowest state found from 55 collinear starts. The list's distances and energies, per Mn, are from rougher runs with fewer k-points, on the structure relaxed from parallel spins. With the two compared states relaxed and with the full k-points, this state lies 9.5 meV per Mn below parallel spins. The order that is lowest in the list ends 1.5 meV per Mn above this one. The list leaves out further states, from +4.5 up.", "In its magnetic order, a distortion shifts atoms by up to 0.01 Å, which is averaged out in the structure that is given.", "The electrons with a U may settle in several states, and this is the lowest that a search found in this cell."]}}